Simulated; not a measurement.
{"formula": "Ti2Pt2AlSb", "space_group": "I-42d", "property": "large polarons", "method": {"name": "r²SCAN, by Fröhlich's model and Feynman's solution of it, from the band masses, the Born charges and the vibrations at Γ", "program": "dft", "known_error": "In our tests on six simple semiconductors and halides, the electrons' coupling lay within 20% of the value that follows from measurements in five (listed by Devreese, arXiv:cond-mat/0004497) and was half of it in CuCl (whose measured phonon we took from memory), and holes, edges of d or f bands and compounds of Pb, Bi or Po weren't tested."}, "notes": ["Spin–orbit coupling is left out. Where an edge is made of the levels of Pt or Sb, other than s levels, it can change that carrier's mass severalfold, and the other values change with the mass.", "Masses are in electron masses, at the polar phonons' energy from each band edge, and α is the Fröhlich coupling. The model leaves out short-range forces, which can trap a carrier whatever its α.", "Here k is in the reciprocal vectors of the cell that is given.", "The remaining notes are on the crystal's structure and ground state.", "In an intermetallic compound, boride, carbide or silicide of a transition metal, the gap in r²SCAN can be too wide as well as too narrow.", "With spin–orbit coupling a gap in r²SCAN is usually too narrow, so it needn't be nearer the real one than the gap without."], "caution": "Some of these results are doubtful; see the notes after them.", "structure": {"cell": {"a": 6.091, "c": 12.174}, "sites": [["Ti", "8c", 0, 0, 0.2446], ["Pt", "8d", 0.2363, 0.25, 0.125], ["Al", "4a", 0, 0, 0], ["Sb", "4b", 0, 0, 0.5]], "relaxed_in": "r²SCAN", "starting_structure": "a calculated one from the Open Quantum Materials Database"}, "values": {"electron_frohlich_coupling": null, "electron_polaron_binding_meV": null, "electron_polaron_mass_m_e": null, "hole_frohlich_coupling": 0.482, "hole_polaron_binding_meV": 15, "hole_polaron_mass_m_e": 2.3, "mean_longitudinal_polar_phonon_meV": 31}, "ground_state": {"method": "r²SCAN", "program": "dft", "energy_above_hull_meV_per_atom": 0, "magnetic_order": "none"}, "notes_on_the_results": {"notes": ["ε∞ is 18.26 and ε₀ is 23.8, and 1/ε∞ − 1/ε₀, as a mean over directions, is 0.0128. The longitudinal polar modes that screen most lie between 29 and 38 meV.", "Electrons, at Γ: the conductivity mass is 0.66, and α uses ⟨√m⟩² = 0.70. Summed over the polar modes, α is 0.23, and with a mean phonon of 31 meV the length √(ħ/2mω) is 13.3 Å. The polaron is bound by 7.0 meV, and its mass is 0.69. With the band's anisotropy, the coupling adds to the polaron's mass, to first order, as α = 0.26 would in a round band. By direction and band, the masses run from about 0.46 to 2.0 or more, so one mass stands for them only roughly. None of these numbers for the electrons counts as a value, since in r²SCAN another valley at a point near k = (0, 0, 0.96), or a flat stretch of the band, lies within 0.05 eV of their edge, and the model leaves that out.", "Holes, at Γ: the conductivity mass is 2.1, and α uses ⟨√m⟩² = 3.2, over 3 bands. Summed over the polar modes, α is 0.48, and with a mean phonon of 31 meV the length √(ħ/2mω) is 6.3 Å. The polaron is bound by 14.9 meV, and its mass is 2.3. By direction and band, the masses run from about 0.42 to 20 or more, so one mass stands for them only roughly.", "Each band within 0.12 eV of an edge is calculated out to 0.4 Å⁻¹ from it, and interpolated smoothly between the calculated directions. The conductivity mass is from the carriers' mean squared speed in those bands, by Boltzmann's weights. Their kT is set to two fifths of the phonons' energy, so that a parabolic band's current would be carried at that energy.", "For the coupling and the range of masses, a band is taken as a parabola in each direction, which understates α and the polaron's mass where it flattens further out. Where it doesn't reach the phonons' energy, the parabola is fitted where it comes nearest to that, and is rough. In the coupling, a split-off band counts by its Boltzmann factor at 300 K, or is left out if it's over 0.04 eV away and flat in some direction. A polaron's mass is the conductivity mass times the factor that Feynman's whole solution gives for the ellipsoid that best fits its band.", "With so narrow a calculated gap, ε∞ and a light band's mass can be far off, and the polarons' values with them."]}, "run_times": {"this_property": ["r²SCAN DFPT Γ-point phonons, permittivity and Born charges with their ground state (12 atoms, 5×5×5 k-mesh, further k-points of its own for the field's response): 71 s on 16 vCPUs (Intel Xeon).", "r²SCAN single point with band energies, 4 runs (12 atoms, 5×5×5 k-mesh): from 12 s (bands at 3 k-points) to 28 s (bands at 49 k-points) on 4 vCPUs (AMD EPYC), summing to 65 s.", "r²SCAN single point with band energies (12 atoms, 5×5×5 k-mesh, bands at 169 k-points): 2.2 min on 4 vCPUs (Intel Xeon).", "Together these used 32 vCPU-minutes."]}}